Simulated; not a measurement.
{"material": "amorphous SiO₂/largely crystalline HfO₂ with an oxide layer of Zr", "family": "dipole layers between amorphous silica and largely crystalline hafnia", "design": {"dopant": "Zr", "codopant": null, "share": 50}, "added_cations_1e14_per_cm2": {"Zr": 7.26}, "method": "Learned potentials made this structure. NEP89 quenched the two films, and PET-MAD relaxed them, and then, with every mass set to 25 u, melted the middle of the stack at 5000 K, held it at 3200 K for 4.5 ps, cooled it to 1400 K in 9 ps and then to 100 K, and relaxed it. r²SCAN at 500 eV (PAW, Γ point, dipole correction) then relaxed it for up to 12 steps, towards 0.12 eV/Å. Atoms tagged 0 stayed where the potentials put them, and those tagged 2 moved as one body. The undoped stacks' and crystalline oxides' values were calculated beforehand in the DFT code, with the same PAW files. A threshold shift is the vacuum step of a blank, which is the same stack with a layer of HfO₂, less this stack's.", "check_against_measurements": "This method missed its check: for six elements, differences between mean shifts were 0.32 V off, where 0.25 was allowed and predicting no change gives 0.44. That supports a large change's direction, and not its size. The other quantities are unchecked. No measured shift was compared for Zr.", "limits": "There is no silicon channel, gate metal or fixed charge, and the layer was put at the interface by hand. The potentials have no explicit long-range electrostatics. PET-MAD's energies favour large dipoles more than r²SCAN's do, so it probably exaggerates differences between layers. The slab's free faces can set its gap. The melt's height is fixed by an assumed volume for each oxide, which the added thickness mostly repeats.", "note": "This is one small glass. Its step scatters from glass to glass by 0.6 to 1.2 V, depending on the layer, so only the mean of many is a prediction. A state's shares are as the DFT code divides it among the atoms, and another division would give other shares.", "zero_of_the_shifts": "The blank only adds HfO₂ to HfO₂, which should shift nothing, yet its vacuum step lies 0.26 ± 0.05 V from that of the stack with no layer, for an unknown cause. So the zero of these shifts is unsure by about that much, and those from the blank were mostly more negative than the measured ones. This layer's mean shift is negative from the blank and positive from the stack with no layer, so the calculation doesn't show which way it moves a threshold.", "threshold_shift_of_all_cells_V": {"mean": -0.075, "standard_error": 0.065, "cells": 125, "mean_from_the_stack_with_no_layer": 0.199}, "r2SCAN": {"vacuum_step_hafnia_less_silica_eV": -2.534, "slab_gap_eV": 2.438, "highest_filled_state_shares": {"O": 0.93, "Si": 0.07, "Hf": 0.0, "Zr": 0.0}, "lowest_empty_state_shares": {"O": 0.42, "Si": 0.0, "Hf": 0.56, "Zr": 0.02}, "threshold_shift_V": 0.676, "largest_force_left_eV_per_angstrom": 0.092, "dopants": {"Zr": {"effective_coordination_number": 4.81, "oxygen_bond_angstrom": 2.053, "share_of_its_oxygens_on_Si": 0.32, "share_of_its_oxygens_on_Hf": 0.65}}, "Si_O_Si_bridges": 41, "oxygens_on_one_Si": 13, "O_O_bonds": 0}, "structure_from_the_learned_potentials": {"cell_angstrom": [10.5, 10.5, 29.0], "elements": "O O Si O Si O O O O O Si Si O O O O O O O Si O O Si O O O O O Si O O O O Si O Si O Si O O Si O O O Si O O O Si O Si Si Si Si Si O O O O O O O O O Si Si Si Si O Si O Si Hf O O O Hf Hf O O O O O O Hf Hf O O O O O O O O O O O O O O O Hf Hf O O Hf Hf O O Hf Hf O O O Hf O O Hf Hf Hf O Hf O O O O O Hf O O Hf Hf O Hf O O O O Hf Hf O O Hf Hf O Zr O O O O O O O O O Zr Zr O O Zr Zr O Zr O Zr Zr O O", "tags": "000100110111100000111011001101010000010101100100101111111100111110000000112212212121222121111221222222112111122221221122112121122211211112121112111111111111111111111111", "positions_angstrom": [[3.497, 2.172, 6.243], [4.709, 10.22, 8.57], [0.591, 2.062, 8.605], [7.374, 2.52, 9.368], [2.102, 1.363, 6.253], [1.678, 7.81, 5.145], [0.73, 2.204, 10.217], [3.222, 0.571, 13.348], [9.574, 1.588, 8.261], [8.515, 0.256, 10.4], [6.001, 3.396, 9.191], [8.966, 5.453, 11.511], [5.567, 3.921, 10.65], [1.025, 2.388, 5.588], [9.637, 4.157, 6.336], [4.038, 8.484, 5.797], [7.383, 0.137, 8.212], [5.687, 0.768, 6.403], [2.916, 7.722, 12.45], [5.903, 5.391, 11.274], [9.823, 6.401, 10.508], [10.448, 8.305, 8.878], [4.735, 10.297, 10.214], [7.476, 5.62, 10.937], [1.365, 6.654, 7.526], [8.922, 6.267, 7.957], [8.003, 8.163, 9.633], [2.276, 7.521, 9.855], [2.509, 8.99, 5.903], [8.337, 8.975, 12.15], [2.26, 10.498, 5.378], [3.401, 9.567, 10.699], [4.19, 7.248, 8.174], [8.236, 1.189, 9.08], [9.948, 6.637, 5.611], [6.011, 10.142, 7.544], [7.526, 5.428, 5.916], [3.82, 6.26, 9.389], [5.747, 3.474, 6.318], [0.779, 7.126, 13.697], [4.978, 2.168, 6.858], [9.544, 3.946, 11.422], [9.972, 1.505, 12.388], [4.911, 2.234, 8.501], [9.001, 5.64, 6.465], [2.842, 5.556, 14.036], [5.216, 6.1, 6.278], [1.629, 1.094, 7.802], [0.156, 2.766, 11.646], [0.963, 3.523, 7.965], [2.387, 7.048, 13.82], [9.26, 7.236, 9.217], [9.989, 6.379, 14.315], [2.29, 8.568, 11.227], [7.696, 9.332, 10.716], [3.335, 4.837, 9.098], [4.902, 6.492, 10.591], [6.3, 7.239, 15.531], [6.573, 4.87, 8.371], [2.074, 9.091, 7.456], [6.102, 9.572, 10.711], [4.634, 1.192, 11.057], [0.895, 9.256, 11.58], [9.299, 7.44, 15.315], [4.447, 1.445, 12.657], [6.244, 4.941, 6.764], [4.938, 7.596, 6.806], [1.471, 7.997, 8.451], [6.199, 8.6, 7.078], [1.042, 6.544, 5.927], [1.518, 5.007, 5.643], [0.704, 3.779, 6.363], [2.948, 6.204, 19.322], [1.613, 7.822, 19.149], [6.325, 6.323, 22.039], [9.825, 3.8, 21.85], [4.626, 0.723, 17.65], [8.075, 5.208, 22.332], [8.07, 9.087, 23.785], [8.242, 9.882, 20.006], [6.325, 3.799, 21.848], [2.846, 1.203, 18.658], [2.824, 6.322, 22.041], [9.227, 7.16, 18.735], [4.574, 5.209, 22.331], [1.073, 10.46, 22.317], [8.078, 6.648, 23.852], [4.943, 2.534, 18.986], [9.824, 1.08, 22.031], [8.207, 1.68, 16.656], [3.767, 6.368, 17.483], [7.616, 3.421, 14.612], [2.758, 4.119, 18.392], [4.572, 9.088, 23.789], [4.574, 6.647, 23.855], [1.04, 2.672, 19.726], [6.322, 9.051, 21.836], [4.572, 3.834, 23.801], [9.824, 6.325, 22.03], [4.572, 1.392, 23.846], [9.825, 9.054, 21.834], [6.325, 7.798, 23.422], [1.28, 2.207, 17.541], [1.704, 0.316, 16.502], [2.824, 9.049, 21.835], [10.024, 4.116, 19.731], [8.255, 0.916, 18.529], [10.244, 0.904, 18.093], [4.575, 10.369, 20.268], [1.073, 5.208, 22.33], [9.825, 7.796, 23.417], [1.075, 3.834, 23.802], [1.074, 1.392, 23.848], [10.239, 3.8, 17.767], [2.824, 7.797, 23.422], [2.823, 1.075, 22.03], [9.127, 9.336, 17.403], [2.783, 9.373, 19.728], [9.824, 2.541, 23.429], [6.324, 2.541, 23.428], [4.497, 9.994, 15.885], [8.182, 7.328, 17.009], [8.073, 3.834, 23.804], [10.469, 4.953, 14.955], [2.822, 3.798, 21.846], [4.424, 4.833, 20.246], [1.093, 5.306, 20.194], [4.572, 10.459, 22.316], [1.069, 6.647, 23.852], [6.324, 1.075, 22.033], [9.979, 8.859, 19.386], [3.072, 2.929, 19.936], [8.074, 1.392, 23.85], [4.705, 7.919, 16.564], [0.994, 10.121, 20.211], [0.122, 2.176, 15.717], [4.951, 4.652, 15.343], [1.073, 9.087, 23.788], [9.986, 0.237, 15.984], [8.074, 10.462, 22.316], [4.089, 9.214, 18.117], [8.094, 5.383, 16.351], [6.468, 3.918, 19.691], [2.824, 2.541, 23.426], [8.043, 2.581, 19.513], [9.25, 3.714, 15.968], [2.699, 2.98, 16.081], [0.563, 9.878, 14.415], [4.077, 2.96, 13.07], [5.84, 1.06, 13.391], [5.403, 2.069, 16.344], [5.849, 5.506, 12.873], [6.397, 7.885, 17.968], [1.275, 3.324, 12.659], [8.55, 0.272, 14.52], [6.945, 1.563, 14.923], [2.57, 3.636, 14.104], [8.144, 5.005, 20.223], [8.941, 5.964, 13.095], [9.891, 10.099, 12.724], [6.593, 5.384, 14.676], [6.104, 4.71, 17.972], [5.898, 8.92, 19.634], [6.379, 0.084, 18.327], [4.484, 3.96, 17.101], [2.628, 10.063, 14.923], [3.014, 7.983, 15.046], [4.238, 7.659, 20.036]]}, "structure_after_r2SCAN": {"cell_angstrom": [10.5, 10.5, 29.0], "elements": "O O Si O Si O O O O O Si Si O O O O O O O Si O O Si O O O O O Si O O O O Si O Si O Si O O Si O O O Si O O O Si O Si Si Si Si Si O O O O O O O O O Si Si Si Si O Si O Si Hf O O O Hf Hf O O O O O O Hf Hf O O O O O O O O O O O O O O O Hf Hf O O Hf Hf O O Hf Hf O O O Hf O O Hf Hf Hf O Hf O O O O O Hf O O Hf Hf O Hf O O O O Hf Hf O O Hf Hf O Zr O O O O O O O O O Zr Zr O O Zr Zr O Zr O Zr Zr O O", "tags": "000100110111100000111011001101010000010101100100101111111100111110000000112212212121222121111221222222112111122221221122112121122211211112121112111111111111111111111111", "positions_angstrom": [[3.497, 2.172, 6.243], [4.709, 10.22, 8.57], [0.591, 2.062, 8.605], [7.377, 2.516, 9.376], [2.102, 1.363, 6.253], [1.678, 7.81, 5.145], [0.771, 2.134, 10.206], [3.313, 0.55, 13.325], [9.574, 1.588, 8.261], [8.509, 0.234, 10.399], [6.0, 3.386, 9.172], [9.014, 5.385, 11.469], [5.56, 3.898, 10.632], [1.025, 2.388, 5.588], [9.637, 4.157, 6.336], [4.038, 8.484, 5.797], [7.383, 0.137, 8.212], [5.687, 0.768, 6.403], [2.965, 7.715, 12.435], [5.936, 5.362, 11.222], [9.84, 6.39, 10.504], [10.448, 8.305, 8.878], [4.758, 10.25, 10.197], [7.523, 5.516, 10.897], [1.365, 6.654, 7.526], [8.922, 6.267, 7.957], [7.998, 8.134, 9.596], [2.301, 7.488, 9.837], [2.509, 8.99, 5.903], [8.368, 8.895, 12.098], [2.26, 10.498, 5.378], [3.422, 9.546, 10.703], [4.19, 7.248, 8.174], [8.236, 1.189, 9.08], [9.948, 6.637, 5.611], [6.011, 10.142, 7.544], [7.526, 5.428, 5.916], [3.832, 6.244, 9.378], [5.747, 3.474, 6.318], [0.86, 6.909, 13.575], [4.978, 2.168, 6.858], [9.658, 3.908, 11.401], [10.019, 1.473, 12.398], [4.911, 2.234, 8.501], [9.001, 5.64, 6.465], [2.978, 5.409, 13.888], [5.216, 6.1, 6.278], [1.629, 1.094, 7.802], [0.236, 2.701, 11.636], [0.963, 3.523, 7.965], [2.465, 6.889, 13.736], [9.272, 7.224, 9.21], [10.085, 6.191, 14.247], [2.322, 8.526, 11.195], [7.703, 9.292, 10.686], [3.348, 4.827, 9.112], [4.951, 6.482, 10.555], [6.436, 7.021, 15.422], [6.573, 4.87, 8.371], [2.074, 9.091, 7.456], [6.108, 9.506, 10.697], [4.693, 1.158, 11.005], [0.917, 9.2, 11.508], [9.469, 7.265, 15.277], [4.575, 1.344, 12.61], [6.244, 4.941, 6.764], [4.938, 7.596, 6.806], [1.471, 7.997, 8.451], [6.199, 8.6, 7.078], [1.042, 6.544, 5.927], [1.518, 5.007, 5.643], [0.704, 3.779, 6.363], [3.095, 5.912, 19.163], [1.766, 7.521, 18.982], [6.468, 6.0, 21.91], [9.968, 3.477, 21.72], [4.765, 0.461, 17.548], [8.218, 4.884, 22.202], [8.213, 8.764, 23.656], [8.369, 9.607, 19.903], [6.468, 3.475, 21.718], [2.976, 0.942, 18.527], [2.967, 5.999, 21.911], [9.372, 6.884, 18.627], [4.717, 4.885, 22.202], [1.216, 10.137, 22.188], [8.22, 6.325, 23.722], [5.086, 2.239, 18.888], [9.966, 0.756, 21.902], [8.314, 1.437, 16.558], [3.926, 6.107, 17.349], [7.723, 3.196, 14.515], [2.919, 3.866, 18.274], [4.715, 8.764, 23.659], [4.717, 6.324, 23.725], [1.18, 2.41, 19.581], [6.464, 8.728, 21.706], [4.715, 3.511, 23.671], [9.967, 6.002, 21.9], [4.715, 1.069, 23.716], [9.968, 8.731, 21.704], [6.468, 7.474, 23.292], [1.403, 1.957, 17.42], [1.813, 0.061, 16.398], [2.967, 8.725, 21.705], [10.159, 3.847, 19.598], [8.384, 0.638, 18.404], [10.367, 0.655, 17.981], [4.708, 10.072, 20.14], [1.216, 4.885, 22.2], [9.968, 7.472, 23.287], [1.218, 3.511, 23.672], [1.216, 1.068, 23.718], [10.364, 3.563, 17.642], [2.967, 7.474, 23.293], [2.966, 0.752, 21.9], [9.239, 9.092, 17.326], [2.927, 9.053, 19.591], [9.967, 2.218, 23.3], [6.467, 2.217, 23.298], [4.606, 9.761, 15.752], [8.304, 7.072, 16.916], [8.216, 3.51, 23.674], [10.564, 4.75, 14.849], [2.965, 3.475, 21.717], [4.576, 4.545, 20.122], [1.239, 5.015, 20.074], [4.715, 10.136, 22.186], [1.212, 6.324, 23.722], [6.466, 0.752, 21.904], [10.109, 8.587, 19.27], [3.215, 2.648, 19.799], [8.216, 1.069, 23.72], [4.818, 7.679, 16.419], [1.14, 9.812, 20.082], [0.226, 1.922, 15.625], [5.076, 4.448, 15.232], [1.216, 8.763, 23.658], [10.111, -0.024, 15.88], [8.217, 10.138, 22.187], [4.237, 8.946, 17.984], [8.235, 5.162, 16.227], [6.603, 3.632, 19.56], [2.967, 2.218, 23.296], [8.174, 2.294, 19.394], [9.373, 3.474, 15.838], [2.818, 2.762, 15.965], [0.669, 9.707, 14.276], [4.315, 2.876, 13.027], [5.956, 0.842, 13.292], [5.518, 1.819, 16.241], [5.889, 5.473, 12.819], [6.512, 7.604, 17.854], [1.426, 3.202, 12.596], [8.661, 0.05, 14.428], [7.056, 1.334, 14.824], [2.752, 3.477, 14.003], [8.275, 4.722, 20.098], [8.957, 5.834, 13.079], [9.917, 10.037, 12.636], [6.724, 5.183, 14.546], [6.265, 4.401, 17.836], [6.044, 8.632, 19.504], [6.514, -0.203, 18.192], [4.626, 3.698, 16.959], [2.733, 9.874, 14.8], [3.065, 7.776, 15.004], [4.374, 7.369, 19.893]]}, "run_times": ["melt and quench of 2 cells with the learned potential PET-MAD, 64 runs (168 atoms): 2,068 to 5,684 s each on 4 vCPUs (AMD EPYC, Intel Xeon).", "r²SCAN relaxation, 127 runs (168 atoms): 86 to 1,013 s each on 16 vCPUs (AMD EPYC, Intel Xeon).", "HSE06 single point, 4 runs (168 atoms): 453 to 601 s each on 16 vCPUs (AMD EPYC)."]}